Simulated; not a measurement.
{"formula": "Cu3NiTi8S16", "space_group": "R3m", "property": "band gap", "method": {"name": "HSE06, without phonons or spin–orbit coupling", "program": "dft", "known_error": "In our tests HSE06 left no gap in two magnets that are measured to have one of about 1 eV or more."}, "notes": ["The calculation keeps the crystal's symmetry, so it could miss a gap that needs orbitals or charges to order, or atoms to pair.", "The remaining notes are on the crystal's structure and ground state.", "Without a U, r²SCAN can turn an insulating sulfide or selenide with moments into a metal, as r²SCAN did GaV₄S₈ in our tests, though most such metals had no gap in HSE06 either."], "caution": "Some of these results are doubtful; see the notes after them.", "structure": {"cell": {"a": 7.038, "c": 34.482}, "sites": [["Cu", "3a", 0, 0, 0], ["Cu", "3a", 0, 0, 0.1245], ["Cu", "3a", 0, 0, 0.4992], ["Ni", "3a", 0, 0, 0.6246], ["Ti", "3a", 0, 0, 0.3094], ["Ti", "3a", 0, 0, 0.814], ["Ti", "9b", 0.1682, 0.8318, 0.3949], ["Ti", "9b", 0.1688, 0.8312, 0.8965], ["S", "3a", 0, 0, 0.1896], ["S", "3a", 0, 0, 0.4343], ["S", "3a", 0, 0, 0.6878], ["S", "3a", 0, 0, 0.9349], ["S", "9b", 0.1598, 0.8402, 0.7696], ["S", "9b", 0.1646, 0.8354, 0.2701], ["S", "9b", 0.1726, 0.8274, 0.5217], ["S", "9b", 0.1739, 0.8261, 0.0209]], "relaxed_in": "r²SCAN", "starting_structure": "a guess, made by putting other elements into another crystal's structure, and relaxing or resizing it with learned potentials"}, "values": {"band_gap_eV": 0.0, "sizes_of_the_largest_moments_within_atomic_spheres_μB": {"Ni": 0.91, "Ti": 0.55}}, "ground_state": {"method": "r²SCAN", "program": "dft", "energy_above_hull_meV_per_atom": 0, "band_gap_eV": 0.0, "magnetic_order": "ferrimagnetic", "kind_of_order_is_decided_in_this_method": false}, "notes_on_the_results": {"notes": ["It isn't counted as a half-metal in HSE06: the minority spin has a gap of 0.49 eV, but the Fermi level lies at or beyond its upper edge.", "HSE06's state is the lower of two that were found with the d or f orbitals filled differently, by 3 meV per atom.", "HSE06's run for the gap ends with other moments than the ground state's: the net moment per formula unit goes from 2.16 to 2.94 μB.", "The remaining notes are on the crystal's structure and ground state.", "The magnetic order is undecided, since the lowest states are too close to rank with confidence. DFT often gives a metal weak moments that the real one lacks, so this one's may not be real."]}, "run_times": {"this_property": ["HSE06 single point with band energies, 2 runs (28 atoms, 32 k-points, bands at 6 k-points, spin-polarised): 3.3 to 3.8 min each on 32 vCPUs (AMD EPYC).", "PBEsol+U single point, 6 runs (28 atoms, 4 k-points, spin-polarised): 37 s to 3.1 min each on 4 vCPUs, summing to 11 min.", "PBEsol+U search for the lowest filling of the orbitals (28 atoms, 4 k-points, spin-polarised, light settings): 9.0 min on 4 vCPUs (AMD EPYC).", "PBEsol+U single point, 5 runs (28 atoms, 4 k-points, spin-polarised): 10 to 41 s each on 4 vCPUs (AMD EPYC), summing to 2.1 min.", "Together these used 5.2 vCPU-hours."]}}